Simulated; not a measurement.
{"formula": "Na2CuFeF7", "space_group": "Cc", "property": "relaxed structure and formation energy", "method": {"name": "r²SCAN+U (U = 2.5 eV on Fe)", "program": "dft", "known_error": "On oxides and halides with a U in our tests, it missed measured formation enthalpies by 0.03 eV per atom and volumes by 1% on average. Its competing phases and elements may have used any of our builds. Put on one zero, their energies agreed within 0.13 meV per atom in nine of ten, but about one magnetic run in fifty ended in another state."}, "notes": ["A learned potential took the relaxation's first steps, and DFT finished it. No distortion of lower symmetry was looked for, except any that an order of spins or orbitals brings, so the crystal may be unstable against one.", "The hull is built from a list of measured and predicted phases of these elements, in the same method. Most of those were relaxed by a learned potential and then loosely by DFT, which in a few left the potential's cell as it was.", "The energies of the metals with a U, and of O₂, F₂ and Cl₂, each have a shift that is fitted to measured formation enthalpies.", "In our tests on fluorides of Cr and Co, the method favoured the metal's higher valence by about 0.2 eV per metal atom, which bears on the energy above the hull.", "A label such as Na1 counts that element's sites, in the structure's order.", "The formation energy is relative to bcc Na, fcc Cu, Fe's fitted energy and F₂'s fitted energy.", "Its gap is called direct or indirect in the zone of the magnetic cell, which is twice as large as the crystal's primitive cell and folds its bands.", "r²SCAN+U can choose the wrong magnetic order, or give one to a crystal that really has none."], "caution": "Some of these results are doubtful; see the notes after them.", "structure": {"cell": {"a": 12.382, "b": 7.346, "c": 12.874, "beta": 109.76}, "sites": [["Na", "4a", 0, 0.0309, 0], ["Na", "4a", 0.0038, 0.2259, 0.7462], ["Na", "4a", 0.2535, 0.0371, 0.2476], ["Na", "4a", 0.2535, 0.4614, 0.7591], ["Cu", "4a", 0.0038, 0.4988, 0.5062], ["Cu", "4a", 0.2539, 0.2489, 0.5061], ["Fe", "4a", 0.0043, 0.2449, 0.2567], ["Fe", "4a", 0.2539, 0.2509, 0.0038], ["F", "4a", 0.0502, 0.0548, 0.1758], ["F", "4a", 0.0587, 0.441, 0.1874], ["F", "4a", 0.0922, 0.3158, 0.9671], ["F", "4a", 0.1289, 0.3332, 0.5505], ["F", "4a", 0.1636, 0.2319, 0.3548], ["F", "4a", 0.2056, 0.0196, 0.0421], ["F", "4a", 0.2111, 0.1951, 0.8459], ["F", "4a", 0.295, 0.3052, 0.1619], ["F", "4a", 0.3008, 0.4823, 0.9648], ["F", "4a", 0.3447, 0.2634, 0.6569], ["F", "4a", 0.3828, 0.1741, 0.4628], ["F", "4a", 0.4168, 0.1879, 0.0455], ["F", "4a", 0.4471, 0.0672, 0.8284], ["F", "4a", 0.4576, 0.4538, 0.8306]], "relaxed_in": "r²SCAN+U (U = 2.5 eV on Fe)", "before_relaxation": {"source": "a measured one from the Crystallography Open Database", "space_group": "C2/c", "cell": {"a": 12.46, "b": 7.363, "c": 12.93, "beta": 109.36}, "sites": [["Na", "4a", 0, 0, 0], ["Na", "4e", 0, 0.235, 0.25], ["Na", "8f", 0.2479, 0.4705, 0.2528], ["Cu", "4b", 0, 0.5, 0], ["Cu", "4c", 0.25, 0.25, 0], ["Fe", "4d", 0.25, 0.25, 0.5], ["Fe", "4e", 0, 0.7578, 0.25], ["F", "8f", 0.0459, 0.0519, 0.6719], ["F", "8f", 0.0479, 0.4353, 0.6744], ["F", "8f", 0.0909, 0.3106, 0.4676], ["F", "8f", 0.1247, 0.331, 0.0464], ["F", "8f", 0.1573, 0.2419, 0.8452], ["F", "8f", 0.2047, 0.0123, 0.5307], ["F", "8f", 0.2098, 0.2063, 0.3433]]}}, "values": {"formation_energy_eV_per_atom": -2.575, "energy_above_hull_meV_per_atom": 9, "band_gap_eV": 1.07, "gap_is_direct": true, "least_direct_gap_eV": 1.07, "density_g_per_cm3": 3.6, "volume_Å3_per_atom": 12.52, "magnetic_order": "antiferromagnetic", "kind_of_order_is_decided_in_this_method": true, "net_moment_μB_per_formula_unit": 0.0, "dimensions_of_bonding": 3, "is_polar": true, "nearest_neighbours_Å": {"Cu–F": 1.89, "Fe–F": 1.92, "Na–F": 2.14}, "neighbours": {"Na1": "7 F at 2.14 to 2.86 Å [1 more F at 3.07 Å]", "Na2": "8 F at 2.40 to 2.90 Å [1 more F at 3.46 Å]", "Na3": "8 F (6 at 2.29 to 2.51 and 2 at 2.87 to 2.90 Å)", "Na4": "8 F at 2.28 to 2.96 Å", "Cu1": "6 F (4 at 1.90 to 1.92 and 2 at 2.21 to 2.24 Å) [CuF₆ octahedron, uneven bonds, angles 82 to 98°]", "Cu2": "6 F at 1.89 to 2.17 Å [CuF₆ octahedron, uneven bonds, angles 83 to 97°]", "Fe1 and Fe2": "6 F at 1.92 to 1.97 Å [FeF₆ octahedron, angles 83 to 100°]", "F1, F7, F8 and F14": "1 Fe at 1.93 to 1.97 Å and 3 Na at 2.14 to 2.46 Å", "F2 and F13": "1 Fe at 1.92 to 1.93 Å, 1 Cu at 2.21 to 2.24 Å and 2 Na (1 at 2.38 to 2.39 and 1 at 2.72 to 2.90 Å)", "F3": "1 Cu at 1.92 Å, 1 Fe at 1.95 Å (Cu–F–Fe 138°) and 2 Na at 2.49 and 2.76 Å", "F4": "2 Cu at 1.90 and 1.92 Å (141° apart) and 1 Na at 2.77 Å", "F5, F10 and F12": "1 Cu at 1.89 to 1.92 Å, 1 Fe at 1.95 to 1.96 Å (Cu–F–Fe 136 to 142°) and 2 Na (1 at 2.48 to 2.52 and 1 at 2.86 to 2.96 Å)", "F6 and F9": "1 Fe at 1.92 Å, 1 Cu at 2.16 to 2.17 Å and 2 Na at 2.38 to 2.52 Å", "F11": "2 Cu at 1.91 and 1.94 Å (138° apart) and 2 Na at 2.56 and 2.87 Å"}, "shortest_distances_of_other_pairs_Å": {"Na–Cu": 3.46, "Na–Fe": 3.46, "Na–Na": 3.5, "Cu–Fe": 3.59, "Cu–Cu": 3.6}, "lowest_mixture_of_other_formulas": [{"formula": "Na3FeF6", "space_group": "P2_1/c", "share_of_atoms": 0.455, "formation_energy_eV_per_atom": -2.903}, {"formula": "CuF2", "space_group": "P2_1/c", "share_of_atoms": 0.273, "formation_energy_eV_per_atom": -1.847, "structure_is_from": "the Materials Project"}, {"formula": "NaFeF4", "space_group": "P2_1/c", "share_of_atoms": 0.273, "formation_energy_eV_per_atom": -2.79}], "energy_above_that_mixture_meV_per_atom": 9}, "measured": ["Measured at 293 K, in space group C2/c: a = 12.460 Å, b = 7.363 Å, c = 12.930 Å and β = 109.36° (European Journal of Solid State and Inorganic Chemistry 27, 467, 1990; COD 4030265). The relaxed volume is 1.5% smaller. The relaxed crystal is less symmetric than the measured one: its cell's shape differs by strains of up to 0.5%, and its atoms are displaced by up to 0.24 Å.", "Measured on Na2FeCuF7 (C2/c): volume 12.64 Å³/atom (293 K, diffraction)."], "notes_on_the_results": {"notes": ["The crystal's relaxation began in space group C2/c with 44 atoms in the primitive cell, and didn't keep that symmetry.", "Through its 7 to 8 F, each Na shares edges with 4 to 6 Na, 2 to 3 Cu and 2 to 4 Fe, and corners with 0 to 1 Na, 0 to 2 Cu and 0 to 2 Fe. Through its 6 F, each Cu shares edges with 5 Na, and corners with 1 Na, 2 Cu (Cu–F–Cu 138 to 141°) and 4 Fe. Through its 6 F, each Fe shares edges with 6 Na, and corners with 2 Na and 4 Cu.", "Another structure of this formula, a measured one (COD 4030265) in space group C2/c, lies 1 meV per atom above the crystal, which counts as a tie, and has nearly the same volume.", "Occupations of the d shells' natural orbitals, out of 1 for each spin, with U = 2.5 eV on Fe: Fe2, majority 0.99 × 5 and minority 0.22, 0.19, 0.09, 0.08, 0.07; Fe1, majority 0.99 × 5 and minority 0.22, 0.19, 0.08 × 2, 0.07.", "The crystal has moments on Cu, which has no U, and in our tests on such compounds the gap in r²SCAN+U was typically a third of HSE06's."]}, "run_times": {"relaxation_and_ground_state": ["The learned potential PET-OMat, first guess at the structure, which DFT may not use (44 atoms): 15 s on 4 vCPUs (AMD EPYC).", "r²SCAN+U single point, 29 runs: from 14 s (44 atoms, 32 k-points, light settings) to 1.9 min (88 atoms, 36 k-points, spin-polarised) on 16 vCPUs (AMD EPYC), summing to 21 min.", "r²SCAN+U relaxation, 3 runs (spin-polarised): from 59 s (44 atoms, 32 k-points, 7 steps) to 2.0 min (88 atoms, 12 k-points, 8 steps) on 16 vCPUs (AMD EPYC), summing to 4.3 min.", "r²SCAN+U single point with band energies, 2 runs (88 atoms, 36 k-points, spin-polarised): 3.9 min (bands at 18 k-points) and 6.6 min (bands at 58 k-points) on 16 vCPUs (AMD EPYC).", "Together these used 9.6 vCPU-hours."]}}